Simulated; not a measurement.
{"formula": "AuGaS2", "space_group": "R-3m", "property": "Bader charges", "method": {"name": "r²SCAN, with Bader's analysis of the density", "program": "our DFT code", "known_error": "In our tests on over 100 crystals, our DFT code's and VASP's mean charges of an element differed by 0.01 e in the median, and by about 0.3 e at most, in perchlorates, where our DFT code's match a calculation with all the electrons."}, "notes": ["A Bader charge is not an oxidation state: in a salt it's usually smaller, and in an alloy it also counts how the atoms share the space.", "Our own script averages the atoms' charges, and gives any maximum of the density on a bond between two like atoms of a non-metal or metalloid to those atoms.", "The values leave out spin–orbit coupling."], "caution": "The crystal's structure or ground state is in some doubt; see the notes after the results.", "values": {"mean_charges_e": {"Au": 0.18, "Ga": 1.39, "S": -0.78}, "mean_basin_volumes_Å3": {"Au": 26.6, "Ga": 10.3, "S": 21.9}}, "structure": {"cell": {"a": 3.605, "c": 21.499}, "sites": [["Au", "3a", 0, 0, 0], ["Ga", "3b", 0, 0, 0.5], ["S", "6c", 0, 0, 0.1065]], "relaxed_in": "r²SCAN", "starting_structure": "a calculated one from the Alexandria database"}, "ground_state": {"method": "r²SCAN", "program": "our DFT code", "energy_above_hull_meV_per_atom": 55, "magnetic_order": "none"}, "notes_on_the_results": {"notes": ["The remaining notes are on the crystal's structure and ground state.", "Another structure of this formula, one built by analogy with a form of AgGaS₂, in space group Cc, lies 21 meV per atom below the crystal.", "At its size, the gap in r²SCAN is typically 20 to 40% too narrow, by our tests, and can be under half the real one."]}, "run_times": {"this_property": ["Our DFT code, r²SCAN single point with Bader charges (4 atoms, 500 k-points): 8 s on 4 vCPUs (AMD EPYC)."]}}